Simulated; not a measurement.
{"formula": "Na7Al3O8", "space_group": "P-1", "property": "band gap under pressure", "method": {"name": "r²SCAN, from cells of slightly less and more volume with the shape and atoms relaxed, at 0 K", "program": "dft", "known_error": "In our tests of r²SCAN on nine mostly stiff crystals without moments, the gap's dE/d ln V was on average 1.0 eV from the measured one and its dE/dP 7 meV per GPa, though a soft crystal's error per GPa can be many times that."}, "notes": ["The remaining notes are on the crystal's structure and ground state.", "The gap in r²SCAN is typically 20 to 30% too narrow, by our tests."], "values": {"gap_slope_with_pressure_meV_per_GPa": 63.2, "gap_slope_with_log_volume_eV": -4.24, "least_direct_gap_slope_with_log_volume_eV": -4.23, "hydrostatic_bulk_modulus_GPa": 67.0}, "structure": {"cell": {"a": 5.837, "b": 7.928, "c": 11.265, "alpha": 69.42, "beta": 89.61, "gamma": 70.98}, "sites": [["Na", "2i", 0.0268, 0.209, 0.2285], ["Na", "2i", 0.0507, 0.1925, 0.7387], ["Na", "2i", 0.1264, 0.5879, 0.0564], ["Na", "2i", 0.16, 0.5978, 0.5498], ["Na", "2i", 0.2243, 0.0187, 0.0507], ["Na", "2i", 0.2436, 0.9898, 0.5561], ["Na", "2i", 0.3504, 0.4002, 0.8318], ["Al", "2i", 0.3337, 0.404, 0.3418], ["Al", "2i", 0.4324, 0.8004, 0.3633], ["Al", "2i", 0.4576, 0.8247, 0.8551], ["O", "2i", 0.0345, 0.4901, 0.2694], ["O", "2i", 0.14, 0.9072, 0.3947], ["O", "2i", 0.1774, 0.8671, 0.9179], ["O", "2i", 0.279, 0.3011, 0.0353], ["O", "2i", 0.3433, 0.2652, 0.5063], ["O", "2i", 0.4321, 0.5939, 0.3374], ["O", "2i", 0.4496, 0.7181, 0.7389], ["O", "2i", 0.477, 0.0596, 0.7749]], "relaxed_in": "r²SCAN", "starting_structure": "a measured one from the Crystallography Open Database"}, "ground_state": {"method": "r²SCAN", "program": "dft", "energy_above_hull_meV_per_atom": 0, "band_gap_eV": 3.54, "magnetic_order": "none"}, "notes_on_the_results": {"notes": ["With 2% less and more volume (steps of 0.02 in ln V), and the shape and atoms relaxed, the pressure changes by +1.39 and −1.29 GPa, which is a bulk modulus of 67.0 GPa. Each 1% of volume changes a by 0.30%, b by 0.28% and c by 0.37%, and the angles too.", "The r²SCAN gap changes by +86 meV when squeezed and by −84 meV when stretched, so dE/d ln V is −4.24 eV and dE/dP is 63.2 meV per GPa.", "The least direct gap changes by +86 meV when squeezed and by −84 meV when stretched, so its dE/d ln V is −4.23 eV and its dE/dP is 63.2 meV per GPa."]}, "run_times": {"this_property": ["r²SCAN relaxation in a fixed cell, 9 runs (36 atoms, 100 k-points): from 34 s (3 steps) to 64 s (4 steps) on 16 vCPUs (AMD EPYC), summing to 7.3 min.", "r²SCAN single point with band energies, 3 runs (36 atoms, 24 k-points, bands at 41 k-points): 7 to 15 s each on 16 vCPUs (AMD EPYC), summing to 36 s.", "Together these used 2.1 vCPU-hours."]}}